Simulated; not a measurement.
{"material": "amorphous Nb₀.₈Si₀.₂O₂.₄ on GaP", "family": "amorphous insulators on silicon, germanium and other cubic channels", "design": {"channel": "GaP", "host": "Nb", "guest": "Si", "share": 0.2, "nitrogen": 0}, "what": "one periodic stack of amorphous Nb₀.₈Si₀.₂O₂.₄ and GaP(001), with two interfaces", "formula": "Ga48Nb28O96P40Si7", "method": "A stack is periodic, with two abrupt interfaces on GaP(001), and has no native oxide, interlayer, hydrogen or fixed charge. Both of the channel's faces end in Ga. The insulator has just enough extra anions to take the electrons of the faces' cut bonds. The insulator was melted and quenched between the faces by the learned potential PET-MAD, with every mass set to 25 u, under restraints that keep the channel whole, its back bonds free of anions, the anions apart and the film unpolarised. Then r²SCAN relaxed it for up to about eight steps at one k-point, with the channel's inner planes held, and lined up the two sides by the potentials at their atoms. The insulator's edges are medians over 6 cells of the glass alone, which PET-MAD quenched and r²SCAN relaxed. They are from PBE0 with 1/ε∞ of exact exchange, in one snapshot of PET-MAD's zero-point and 300 K vibrations. The channel's edges are HSE06's at r²SCAN's lattice, with the valence edge raised as spin–orbit coupling raises r²SCAN's. The code is our DFT code, but for the channel's lattice and spin–orbit shift and the glass's ε∞, which are VASP's.", "check_against_measurements": {"summary": "This method failed its check, against internal photoemission from one group on 12 channels and photoemission from seven groups on silicon. Between channels, a change in the insulator's conduction edge over the channel's valence edge was 0.68 eV off (root mean square), where 0.5 was allowed and predicting no change gives 0.70. A change of insulator was 0.69 eV off for electrons, against 0.64, and 0.87 for holes, against 0.92. Without silica, both were about twice as far off as predicting no change. Against internal photoemission, the conduction edges of insulators other than silica lay 0.5 eV too low on silicon, on average, and 0.5 eV too high on germanium. Barriers for holes were 0.7 eV too high on average, and Al₂O₃'s and HfO₂'s on silicon 0.9 to 2.3 eV too high. Nine of the alloy channels weren't compared, SiGe among them. The channel's gap, which the barrier for electrons subtracts, is unchecked, as are the density, the permittivity and the bonds.", "properties": {}}, "caveats": ["The potential feels no long-range field, and it sets where the ions near the interface end up, and so the interface's dipole. Melting eight pairs again in r²SCAN moved their mean barriers by up to 0.7 eV, and the standard errors leave that out.", "A stack has a gap if r²SCAN gives it over 0.3 eV at its one k-point. The others are averaged in, and the mean is unsound if they are the majority.", "By our own rule, a cell is partly crystallised if its cations' strongest Bragg peak is over half a perfect crystal's. Glassy ones have 0.15 to 0.4 of it, and some lie between.", "The hybrid's gaps of these glasses can miss those of real films by about 2 eV either way. Silica's is 9.9 eV against a measured 8.9 (Afanas'ev and Stesmans, 2000)."], "this_stack": {"electron_barrier_ev": 0.432, "hole_barrier_ev": 3.026, "r2scan_gap_at_one_k_point_ev": 1.887}, "mean_of_all_stacks": {"electron_barrier_ev": 0.018, "hole_barrier_ev": 3.44, "percent_with_a_gap": 90.0}, "partly_crystallised": false, "strongest_bragg_peak_of_the_cations": 0.267, "mean_atom_of_the_channel_faces": {"bonds_to_insulator_anions": 2.062, "bonds_to_insulator_cations": 0.062, "bonds_along_the_face": 0.0, "share_with_under_four_bonds": 0.0}, "largest_force_left_ev_angstrom": 0.125, "quench_ps": 14.1, "structure_from_learned_potential": {"lattice_angstrom": [[10.9, 0.0, 0.0], [0.0, 10.9, 0.0], [0.0, 0.0, 35.577]], "sites_fractional": [["Ga", 0.0275, 0.0136, 0.3853], ["Ga", 0.2751, 0.2973, 0.3862], ["Ga", 0.9764, 0.4926, 0.387], ["Ga", 0.2627, 0.7629, 0.374], ["Ga", 0.4929, 0.9761, 0.3803], ["Ga", 0.7782, 0.2658, 0.3863], ["Ga", 0.4968, 0.5149, 0.3768], ["Ga", 0.7094, 0.7328, 0.3823], ["P", 0.1228, 0.3849, 0.3477], ["P", 0.3774, 0.1342, 0.3504], ["P", 0.1292, 0.8875, 0.3423], ["P", 0.3735, 0.6281, 0.3371], ["P", 0.6325, 0.3767, 0.3475], ["P", 0.8817, 0.1241, 0.348], ["P", 0.6238, 0.8732, 0.3399], ["P", 0.8672, 0.6285, 0.3483], ["Ga", 0.0025, 0.2516, 0.3084], ["Ga", 0.2566, 0.0108, 0.3065], ["Ga", 0.9984, 0.7521, 0.308], ["Ga", 0.2451, 0.4977, 0.3052], ["Ga", 0.5046, 0.2517, 0.3086], ["Ga", 0.7558, 0.0036, 0.307], ["Ga", 0.5014, 0.7517, 0.3027], ["Ga", 0.7515, 0.5015, 0.3071], ["P", 0.125, 0.125, 0.2681], ["P", 0.375, 0.375, 0.2681], ["P", 0.125, 0.625, 0.2681], ["P", 0.375, 0.875, 0.2681], ["P", 0.625, 0.125, 0.2681], ["P", 0.875, 0.375, 0.2681], ["P", 0.625, 0.625, 0.2681], ["P", 0.875, 0.875, 0.2681], ["Ga", 0.0, 0.0, 0.2298], ["Ga", 0.25, 0.25, 0.2298], ["Ga", 0.0, 0.5, 0.2298], ["Ga", 0.25, 0.75, 0.2298], ["Ga", 0.5, 0.0, 0.2298], ["Ga", 0.75, 0.25, 0.2298], ["Ga", 0.5, 0.5, 0.2298], ["Ga", 0.75, 0.75, 0.2298], ["P", 0.125, 0.375, 0.1915], ["P", 0.375, 0.125, 0.1915], ["P", 0.125, 0.875, 0.1915], ["P", 0.375, 0.625, 0.1915], ["P", 0.625, 0.375, 0.1915], ["P", 0.875, 0.125, 0.1915], ["P", 0.625, 0.875, 0.1915], ["P", 0.875, 0.625, 0.1915], ["Ga", 0.0, 0.25, 0.1532], ["Ga", 0.25, 0.0, 0.1532], ["Ga", 0.0, 0.75, 0.1532], ["Ga", 0.25, 0.5, 0.1532], ["Ga", 0.5, 0.25, 0.1532], ["Ga", 0.75, 0.0, 0.1532], ["Ga", 0.5, 0.75, 0.1532], ["Ga", 0.75, 0.5, 0.1532], ["P", 0.125, 0.125, 0.1149], ["P", 0.375, 0.375, 0.1149], ["P", 0.125, 0.625, 0.1149], ["P", 0.375, 0.875, 0.1149], ["P", 0.625, 0.125, 0.1149], ["P", 0.875, 0.375, 0.1149], ["P", 0.625, 0.625, 0.1149], ["P", 0.875, 0.875, 0.1149], ["Ga", 0.0031, 0.9991, 0.0759], ["Ga", 0.2482, 0.2466, 0.0742], ["Ga", 0.0069, 0.4953, 0.0742], ["Ga", 0.2514, 0.746, 0.0793], ["Ga", 0.5014, 0.9997, 0.076], ["Ga", 0.7495, 0.2507, 0.0777], ["Ga", 0.5021, 0.4993, 0.0773], ["Ga", 0.7546, 0.7487, 0.0754], ["P", 0.1346, 0.3732, 0.0333], ["P", 0.3714, 0.1125, 0.0348], ["P", 0.1357, 0.869, 0.0403], ["P", 0.3663, 0.6165, 0.0421], ["P", 0.6287, 0.3764, 0.0392], ["P", 0.8769, 0.1313, 0.0401], ["P", 0.6371, 0.8859, 0.0376], ["P", 0.8773, 0.6204, 0.0365], ["Ga", 0.9849, 0.262, 0.9984], ["Ga", 0.2716, 0.9563, 0.9959], ["Ga", 0.017, 0.7399, 0.0029], ["Ga", 0.2847, 0.4813, 0.9917], ["Ga", 0.5081, 0.2432, 0.004], ["Ga", 0.7408, 0.0382, 0.9989], ["Ga", 0.5001, 0.747, 0.0129], ["Ga", 0.762, 0.4864, 0.9981], ["O", 0.4484, 0.1416, 0.5718], ["O", 0.7796, 0.9779, 0.4719], ["Nb", 0.4066, 0.8489, 0.8482], ["Si", 0.7147, 0.5175, 0.8324], ["O", 0.5201, 0.3665, 0.4516], ["O", 0.4495, 0.5849, 0.465], ["Nb", 0.9373, 0.6295, 0.7221], ["O", 0.6913, 0.3198, 0.7451], ["O", 0.3903, 0.5906, 0.9615], ["O", 0.7892, 0.4745, 0.8695], ["O", 0.4975, 0.207, 0.9123], ["O", 0.9279, 0.2457, 0.7573], ["Nb", 0.6459, 0.7439, 0.7269], ["Si", 0.4727, 0.8735, 0.9336], ["O", 0.9879, 0.3254, 0.8988], ["O", 0.7759, 0.0775, 0.79], ["O", 0.2624, 0.6011, 0.7535], ["O", 0.2978, 0.7691, 0.4634], ["O", 0.8411, 0.9129, 0.6481], ["O", 0.3193, 0.376, 0.8727], ["Si", 0.1169, 0.5638, 0.9381], ["O", 0.4204, 0.6664, 0.8693], ["O", 0.6396, 0.5655, 0.7389], ["O", 0.9752, 0.548, 0.925], ["Si", 0.6862, 0.8025, 0.8202], ["O", 0.6601, 0.8839, 0.6992], ["Nb", 0.1449, 0.5158, 0.7969], ["O", 0.5979, 0.9999, 0.4189], ["O", 0.0081, 0.0717, 0.8891], ["O", 0.6954, 0.1698, 0.6373], ["O", 0.5597, 0.7523, 0.927], ["O", 0.8333, 0.7427, 0.7397], ["Nb", 0.9432, 0.9024, 0.4728], ["Nb", 0.4252, 0.5064, 0.8557], ["O", 0.7784, 0.3851, 0.4818], ["O", 0.8811, 0.8129, 0.5181], ["O", 0.0394, 0.0344, 0.4868], ["O", 0.8728, 0.6882, 0.5942], ["O", 0.9658, 0.9136, 0.4214], ["Nb", 0.3406, 0.7437, 0.7556], ["O", 0.6049, 0.6261, 0.9934], ["O", 0.5771, 0.868, 0.8449], ["Nb", 0.8599, 0.7477, 0.6447], ["O", 0.7811, 0.4776, 0.7938], ["O", 0.8552, 0.4788, 0.7225], ["O", 0.564, 0.9853, 0.9294], ["O", 0.6312, 0.1097, 0.7138], ["Nb", 0.0686, 0.2496, 0.7864], ["O", 0.1806, 0.6445, 0.904], ["O", 0.8817, 0.3749, 0.9751], ["O", 0.0211, 0.1351, 0.9657], ["O", 0.75, 0.0717, 0.8738], ["O", 0.3743, 0.8848, 0.8999], ["O", 0.3682, 0.4393, 0.4019], ["O", 0.5308, 0.1319, 0.4863], ["O", 0.8943, 0.3622, 0.4084], ["O", 0.0411, 0.6122, 0.7611], ["O", 0.7162, 0.5084, 0.9464], ["Nb", 0.7114, 0.0326, 0.6722], ["O", 0.6988, 0.6636, 0.8346], ["O", 0.1497, 0.1092, 0.7639], ["O", 0.1778, 0.9544, 0.9525], ["O", 0.949, 0.8643, 0.9742], ["Si", 0.6742, 0.9138, 0.4469], ["O", 0.2082, 0.5489, 0.4679], ["O", 0.4097, 0.8597, 0.9761], ["O", 0.9966, 0.6919, 0.6743], ["O", 0.9572, 0.5347, 0.5164], ["Si", 0.7351, 0.4594, 0.7502], ["Si", 0.1706, 0.6894, 0.4536], ["O", 0.8014, 0.0344, 0.9488], ["O", 0.3981, 0.3406, 0.9744], ["O", 0.5643, 0.8385, 0.4713], ["Nb", 0.8511, 0.419, 0.9169], ["O", 0.9497, 0.1942, 0.8292], ["O", 0.4684, 0.7457, 0.7199], ["O", 0.7071, 0.0606, 0.5612], ["O", 0.6005, 0.9607, 0.6297], ["O", 0.4949, 0.4583, 0.9081], ["O", 0.3028, 0.5229, 0.8178], ["O", 0.2251, 0.8742, 0.762], ["O", 0.5659, 0.6496, 0.4031], ["O", 0.8529, 0.0899, 0.7022], ["O", 0.5695, 0.3135, 0.5261], ["O", 0.3575, 0.9894, 0.8212], ["O", 0.1417, 0.3826, 0.7605], ["Nb", 0.0134, 0.9824, 0.942], ["O", 0.1317, 0.1047, 0.4165], ["Nb", 0.0968, 0.7418, 0.8693], ["O", 0.0279, 0.9625, 0.8187], ["O", 0.7481, 0.8024, 0.4266], ["Nb", 0.1872, 0.9919, 0.8015], ["Nb", 0.6063, 0.0921, 0.597], ["O", 0.0898, 0.3813, 0.8274], ["Nb", 0.958, 0.6903, 0.5458], ["O", 0.7427, 0.6758, 0.6731], ["Nb", 0.0951, 0.2123, 0.8763], ["Nb", 0.6762, 0.1198, 0.9212], ["Nb", 0.939, 0.4366, 0.4737], ["Nb", 0.867, 0.0397, 0.8353], ["O", 0.2144, 0.8303, 0.8428], ["O", 0.3956, 0.8426, 0.3999], ["O", 0.1673, 0.6842, 0.4082], ["O", 0.9832, 0.5492, 0.4369], ["Nb", 0.7709, 0.1634, 0.7434], ["O", 0.1246, 0.6382, 0.9775], ["O", 0.343, 0.3599, 0.5068], ["O", 0.7444, 0.2776, 0.9166], ["O", 0.2267, 0.2021, 0.9111], ["O", 0.0594, 0.7591, 0.4742], ["O", 0.0523, 0.6277, 0.8325], ["O", 0.5747, 0.4614, 0.8321], ["Nb", 0.436, 0.208, 0.5234], ["Nb", 0.6376, 0.2749, 0.4726], ["O", 0.9989, 0.8413, 0.8977], ["O", 0.2777, 0.133, 0.4974], ["Nb", 0.5457, 0.5899, 0.9436], ["O", 0.0424, 0.2982, 0.4807], ["O", 0.1047, 0.7326, 0.5563], ["Nb", 0.3433, 0.4392, 0.4612], ["O", 0.7091, 0.2115, 0.4298], ["O", 0.8127, 0.8714, 0.8283], ["O", 0.2025, 0.443, 0.9451], ["O", 0.4146, 0.746, 0.8015], ["O", 0.6429, 0.8084, 0.7764], ["Nb", 0.3697, 0.3076, 0.9198], ["O", 0.2498, 0.2945, 0.4384], ["Nb", 0.1469, 0.1641, 0.4665], ["O", 0.6292, 0.1558, 0.9791], ["O", 0.1786, 0.159, 0.8308], ["Nb", 0.4566, 0.7404, 0.4447]]}, "structure_after_r2scan": {"lattice_angstrom": [[10.9, 0.0, 0.0], [0.0, 10.9, 0.0], [0.0, 0.0, 35.577]], "sites_fractional": [["Ga", 0.0181, 0.0083, 0.3814], ["Ga", 0.2708, 0.2847, 0.3859], ["Ga", 0.9716, 0.4802, 0.3869], ["Ga", 0.2535, 0.7521, 0.3733], ["Ga", 0.487, 0.9614, 0.3827], ["Ga", 0.7622, 0.2545, 0.3834], ["Ga", 0.4941, 0.5142, 0.3786], ["Ga", 0.718, 0.7289, 0.3869], ["P", 0.1206, 0.3784, 0.3478], ["P", 0.3787, 0.1266, 0.3515], ["P", 0.126, 0.8811, 0.3411], ["P", 0.3731, 0.6244, 0.3372], ["P", 0.627, 0.3778, 0.3469], ["P", 0.8787, 0.1241, 0.3453], ["P", 0.6304, 0.8711, 0.3432], ["P", 0.8669, 0.6239, 0.3492], ["Ga", 0.0018, 0.2508, 0.3072], ["Ga", 0.2558, 0.0075, 0.3067], ["Ga", 0.9953, 0.7479, 0.3075], ["Ga", 0.2433, 0.4951, 0.3053], ["Ga", 0.5017, 0.2493, 0.3086], ["Ga", 0.7529, 0.0013, 0.3064], ["Ga", 0.5034, 0.7524, 0.3043], ["Ga", 0.7495, 0.5007, 0.3071], ["P", 0.125, 0.125, 0.2681], ["P", 0.375, 0.375, 0.2681], ["P", 0.125, 0.625, 0.2681], ["P", 0.375, 0.875, 0.2681], ["P", 0.625, 0.125, 0.2681], ["P", 0.875, 0.375, 0.2681], ["P", 0.625, 0.625, 0.2681], ["P", 0.875, 0.875, 0.2681], ["Ga", 0.0, 0.0, 0.2298], ["Ga", 0.25, 0.25, 0.2298], ["Ga", 0.0, 0.5, 0.2298], ["Ga", 0.25, 0.75, 0.2298], ["Ga", 0.5, 0.0, 0.2298], ["Ga", 0.75, 0.25, 0.2298], ["Ga", 0.5, 0.5, 0.2298], ["Ga", 0.75, 0.75, 0.2298], ["P", 0.125, 0.375, 0.1915], ["P", 0.375, 0.125, 0.1915], ["P", 0.125, 0.875, 0.1915], ["P", 0.375, 0.625, 0.1915], ["P", 0.625, 0.375, 0.1915], ["P", 0.875, 0.125, 0.1915], ["P", 0.625, 0.875, 0.1915], ["P", 0.875, 0.625, 0.1915], ["Ga", 0.0, 0.25, 0.1532], ["Ga", 0.25, 0.0, 0.1532], ["Ga", 0.0, 0.75, 0.1532], ["Ga", 0.25, 0.5, 0.1532], ["Ga", 0.5, 0.25, 0.1532], ["Ga", 0.75, 0.0, 0.1532], ["Ga", 0.5, 0.75, 0.1532], ["Ga", 0.75, 0.5, 0.1532], ["P", 0.125, 0.125, 0.1149], ["P", 0.375, 0.375, 0.1149], ["P", 0.125, 0.625, 0.1149], ["P", 0.375, 0.875, 0.1149], ["P", 0.625, 0.125, 0.1149], ["P", 0.875, 0.375, 0.1149], ["P", 0.625, 0.625, 0.1149], ["P", 0.875, 0.875, 0.1149], ["Ga", 0.001, 0.0017, 0.0761], ["Ga", 0.2489, 0.2472, 0.0741], ["Ga", 0.0031, 0.4972, 0.0746], ["Ga", 0.2496, 0.7493, 0.0797], ["Ga", 0.5003, 0.0001, 0.076], ["Ga", 0.7477, 0.2517, 0.0774], ["Ga", 0.4994, 0.5001, 0.0767], ["Ga", 0.7522, 0.7494, 0.0756], ["P", 0.1294, 0.3744, 0.0341], ["P", 0.3698, 0.1109, 0.0344], ["P", 0.1341, 0.8722, 0.0406], ["P", 0.3627, 0.6218, 0.042], ["P", 0.6249, 0.3754, 0.0381], ["P", 0.8744, 0.1318, 0.0394], ["P", 0.6359, 0.8865, 0.0372], ["P", 0.8715, 0.62, 0.0361], ["Ga", 0.9808, 0.2649, 0.9981], ["Ga", 0.2693, 0.956, 0.995], ["Ga", 0.0096, 0.7468, 0.0045], ["Ga", 0.246, 0.5116, 0.9933], ["Ga", 0.5111, 0.2347, 0.0027], ["Ga", 0.7422, 0.0338, 0.9977], ["Ga", 0.498, 0.7495, 0.0118], ["Ga", 0.7574, 0.4834, 0.9965], ["O", 0.4182, 0.1109, 0.5659], ["O", 0.7635, 0.9694, 0.4737], ["Nb", 0.3831, 0.8417, 0.8463], ["Si", 0.6885, 0.5052, 0.8315], ["O", 0.5153, 0.3447, 0.4506], ["O", 0.439, 0.5741, 0.4567], ["Nb", 0.9143, 0.6228, 0.7207], ["O", 0.6658, 0.3105, 0.7406], ["O", 0.3807, 0.5742, 0.9629], ["O", 0.7662, 0.4634, 0.8684], ["O", 0.511, 0.194, 0.9056], ["O", 0.8997, 0.2323, 0.7517], ["Nb", 0.6105, 0.7295, 0.7214], ["Si", 0.4664, 0.8651, 0.9312], ["O", 0.9892, 0.3347, 0.8974], ["O", 0.7415, 0.0656, 0.7827], ["O", 0.2278, 0.5972, 0.7521], ["O", 0.2955, 0.7591, 0.464], ["O", 0.7993, 0.8879, 0.643], ["O", 0.2921, 0.3694, 0.8729], ["Si", 0.095, 0.5654, 0.938], ["O", 0.3845, 0.6608, 0.866], ["O", 0.6121, 0.5534, 0.7379], ["O", 0.9525, 0.5551, 0.9257], ["Si", 0.6608, 0.7871, 0.8153], ["O", 0.6347, 0.8779, 0.6993], ["Nb", 0.1118, 0.5141, 0.7956], ["O", 0.5622, 0.9133, 0.428], ["O", 0.0273, 0.091, 0.8912], ["O", 0.6832, 0.1305, 0.6237], ["O", 0.5384, 0.7361, 0.9228], ["O", 0.8022, 0.7316, 0.7338], ["Nb", 0.929, 0.8777, 0.4657], ["Nb", 0.3936, 0.4996, 0.853], ["O", 0.7661, 0.3154, 0.475], ["O", 0.8607, 0.7817, 0.51], ["O", 0.0193, 0.0168, 0.4798], ["O", 0.8167, 0.6632, 0.5905], ["O", 0.9447, 0.9052, 0.4147], ["Nb", 0.3083, 0.7392, 0.7528], ["O", 0.5995, 0.6299, 0.9907], ["O", 0.5533, 0.8541, 0.8406], ["Nb", 0.8118, 0.7225, 0.6403], ["O", 0.7525, 0.4595, 0.793], ["O", 0.8322, 0.4732, 0.7231], ["O", 0.5681, 0.9685, 0.9281], ["O", 0.6033, 0.1124, 0.7044], ["Nb", 0.0348, 0.2449, 0.784], ["O", 0.1572, 0.653, 0.9053], ["O", 0.8775, 0.3754, 0.9739], ["O", 0.0186, 0.137, 0.9663], ["O", 0.7426, 0.0571, 0.8704], ["O", 0.3675, 0.8869, 0.898], ["O", 0.3655, 0.4264, 0.4011], ["O", 0.4914, 0.1, 0.4762], ["O", 0.873, 0.3534, 0.4084], ["O", 0.0106, 0.6232, 0.7626], ["O", 0.6996, 0.4915, 0.9454], ["Nb", 0.6794, 0.0191, 0.6661], ["O", 0.6788, 0.6522, 0.8327], ["O", 0.1233, 0.1078, 0.7625], ["O", 0.1747, 0.9553, 0.9521], ["O", 0.9487, 0.8687, 0.9744], ["Si", 0.6688, 0.8713, 0.4576], ["O", 0.2051, 0.5372, 0.4689], ["O", 0.4061, 0.8562, 0.9742], ["O", 0.9516, 0.6701, 0.6693], ["O", 0.8965, 0.5043, 0.5112], ["Si", 0.7087, 0.4487, 0.7489], ["Si", 0.1719, 0.6759, 0.4528], ["O", 0.8031, 0.028, 0.9473], ["O", 0.408, 0.3178, 0.9688], ["O", 0.5713, 0.7851, 0.4819], ["Nb", 0.8423, 0.4119, 0.9148], ["O", 0.9139, 0.1845, 0.8221], ["O", 0.4338, 0.7356, 0.7163], ["O", 0.6477, 0.9628, 0.5582], ["O", 0.5449, 0.9486, 0.6328], ["O", 0.4778, 0.4538, 0.9045], ["O", 0.2742, 0.5097, 0.8147], ["O", 0.1977, 0.8733, 0.7607], ["O", 0.5688, 0.6508, 0.4029], ["O", 0.8248, 0.0748, 0.6966], ["O", 0.5713, 0.2513, 0.5213], ["O", 0.3325, 0.9843, 0.8194], ["O", 0.0927, 0.387, 0.758], ["Nb", 0.0111, 0.9882, 0.9412], ["O", 0.1205, 0.0987, 0.4126], ["Nb", 0.0714, 0.7434, 0.8694], ["O", 0.0042, 0.958, 0.8182], ["O", 0.7626, 0.7753, 0.4356], ["Nb", 0.1639, 0.9914, 0.8002], ["Nb", 0.5686, 0.0475, 0.5906], ["O", 0.0631, 0.3737, 0.8257], ["Nb", 0.9035, 0.6545, 0.5417], ["O", 0.6866, 0.6631, 0.6692], ["Nb", 0.1117, 0.2277, 0.8773], ["Nb", 0.6765, 0.1061, 0.9187], ["Nb", 0.9114, 0.4051, 0.4682], ["Nb", 0.8379, 0.0297, 0.8268], ["O", 0.1906, 0.8278, 0.8428], ["O", 0.3789, 0.8348, 0.3988], ["O", 0.1684, 0.6636, 0.4076], ["O", 0.9779, 0.5273, 0.4369], ["Nb", 0.745, 0.1536, 0.7365], ["O", 0.1143, 0.6379, 0.9787], ["O", 0.3459, 0.3444, 0.5054], ["O", 0.7554, 0.2608, 0.9154], ["O", 0.2391, 0.1934, 0.9125], ["O", 0.0564, 0.7525, 0.4688], ["O", 0.0299, 0.6207, 0.8343], ["O", 0.5462, 0.4547, 0.831], ["Nb", 0.4172, 0.1825, 0.5179], ["Nb", 0.6171, 0.2243, 0.4641], ["O", 0.9803, 0.8527, 0.8965], ["O", 0.2539, 0.1146, 0.4951], ["Nb", 0.5332, 0.5785, 0.9433], ["O", 0.03, 0.2845, 0.4789], ["O", 0.0533, 0.6753, 0.5537], ["Nb", 0.3389, 0.4277, 0.4592], ["O", 0.67, 0.1657, 0.4169], ["O", 0.7871, 0.8596, 0.8207], ["O", 0.178, 0.4463, 0.9468], ["O", 0.3824, 0.7413, 0.7982], ["O", 0.6117, 0.7857, 0.7725], ["Nb", 0.3841, 0.2948, 0.9175], ["O", 0.2423, 0.2828, 0.4379], ["Nb", 0.1277, 0.1483, 0.4634], ["O", 0.6286, 0.1465, 0.9768], ["O", 0.1551, 0.1591, 0.8285], ["Nb", 0.4552, 0.7416, 0.4443]]}, "definitions": "The barrier for holes is the channel's valence edge less the insulator's, and that for electrons is the insulator's conduction edge less the channel's. By our own rule, the glass's valence edge passes over one filled level for every 20 anions, which in oxides usually puts it 0.2 to 0.7 eV under the highest, and with nitrogen can put it further. Its conduction edge passes over up to as many empty levels that are spread over fewer than ten atoms.", "run_times": ["r²SCAN and HSE06 on the channel's crystal in our DFT code (8 atoms): 15 s on 16 vCPUs (AMD EPYC).", "melt, quench and vibrations of the glass with PET-MAD, 6 runs (102 atoms): 1,927 to 2,257 s each on 4 vCPUs (AMD EPYC).", "r²SCAN relaxation of the glass in our DFT code, 6 runs (102 atoms): 293 to 1,144 s each on 16 vCPUs (AMD EPYC, Intel Xeon).", "levels of the glass in our DFT code, once with HSE06 and twice with dielectric-dependent PBE0, 6 runs (102 atoms): 356 to 1,213 s each on 16 vCPUs (AMD EPYC, Intel Xeon).", "melt and quench of the insulator on the channel with PET-MAD, 10 runs (219 atoms): 562 to 2,182 s each on 16 vCPUs (AMD EPYC, Intel Xeon).", "r²SCAN relaxation of the stack in our DFT code, 10 runs (219 atoms): 243 to 984 s each on 16 vCPUs (AMD EPYC, Intel Xeon)."]}